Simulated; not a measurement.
{"formula": "GeO2", "space_group": "Pbcn", "property": "point defect", "of": {"defect": "interstitial O"}, "method": {"name": "r²SCAN supercell at one k-point, searched from several starting structures in PBEsol, corrected for its size, and set against HSE06's band edges", "program": "VASP 6.6.1, with our DFT code for the band edges and the permittivity, and pydefect 0.10.1 for the correction", "known_error": "This sort of defect wasn't checked systematically, but donors' levels deeper than 0.1 eV were 0.4 eV from measured ones on average, and anion vacancies' 0.6 eV; formation energies were 0.5 eV off for Schottky and Frenkel pairs, nearly all in halides, and a like calculation of neutral oxygen vacancies was 0.8 eV off."}, "notes": ["Charges from +2 to −2 were calculated, in a supercell of 96 atoms whose images lie 10.1 Å apart. There, at one mean-value k-point, away from Γ, VASP relaxed 19 defect structures with PBEsol, and then, with r²SCAN, the best at each charge that the defect held. A relaxation stops, often at its first step in the second functional, once it is predicted to gain under 4 meV more in the first or 8 meV in the second, and that gain is counted. One that runs out of steps may have up to 50 meV left. The size correction (after Kumagai and Oba) uses a static permittivity of 12.0 to 13.7 by axis.", "O₂ is taken as no richer than at 1000 K and 1 bar, and all else is at 0 K.", "Each charge's spin was chosen in PBEsol, at a k-point that splits degenerate levels, so a higher one may be the true one. Only the nearest neighbours are listed, so longer bonds may be left out. HSE06 often makes so wide a gap too narrow, by a few tenths of an eV or, in the widest, by over 2 eV, so levels may lie further from one edge or both than is given, and one just inside the true gap may be missed. The edges' error also passes into the formation energies of charged states, and of those with a shallow or localised carrier.", "The remaining notes are on the crystal's structure and ground state.", "The gap in r²SCAN is typically 20 to 30% too narrow, by our tests."], "caution": "Some of these results are doubtful; see the notes after them.", "values": {"host_band_gap_eV": 3.98, "stable_charges": [1, 0], "further_charges_may_be_stable": true, "transition_levels": [{"charges": "+1/0", "above_valence_band_eV": 1.59, "below_conduction_band_eV": 2.39}], "formation_energy_with_fermi_level_at_valence_band_top_eV": {"+1": 3.97, "0": 5.56, "-1": 10.24, "-2": 14.25}, "formation_energy_with_fermi_level_in_mid_gap_eV": 5.56, "growth_for_these_energies": {"favours_the_defect": "most", "chemical_potentials_from_elements_at_0_K_eV": {"O": -1.1}, "in_equilibrium_with": ["O₂ gas at 1000 K and 1 bar"]}, "opposite_growth": {"chemical_potentials_from_elements_at_0_K_eV": {"O": -2.67}, "in_equilibrium_with": ["elemental Ge"], "adds_to_formation_energy_eV": 1.57}, "unpaired_electrons": {"+1": 1, "0": 0}, "capture_of_a_carrier": {"charge_before": 1, "captures": "electron", "zero_phonon_line_eV": 2.39, "relaxation_energy_eV": 1.23, "mean_phonon_energy_meV": 75, "huang_rhys_factor": 16.4, "classical_barrier_to_nonradiative_capture_eV": 0.27, "emission_peak_if_radiative_eV": 1.16, "emission_width_at_300_K_eV": 0.75}}, "structure": {"cell": {"a": 4.31, "b": 5.326, "c": 4.771}, "sites": [["Ge", "4c", 0, 0.1578, 0.25], ["O", "8d", 0.2319, 0.1133, 0.5794]], "relaxed_in": "r²SCAN", "starting_structure": "a calculated one from the Materials Project"}, "ground_state": {"method": "r²SCAN", "program": "our DFT code", "energy_above_hull_meV_per_atom": 36, "magnetic_order": "none"}, "notes_on_the_results": {"notes": ["Aligned by the mean electrostatic potential, HSE06's valence-band top lies 0.88 eV below r²SCAN's, and its conduction-band bottom 0.31 eV above r²SCAN's, whose gap is 2.79 eV with the supercell's settings. Unless it is said below, a deep level stays put while those edges move, so its depth changes by that edge's shift.", "At a charge of 0, it has 1 O at 1.41 Å. At a charge of +1, with one unpaired electron and 78% of the atoms' spin on three O, it has 1 O at 1.34 Å. At a charge of +2, it has 1 O at 1.33 Å.", "At a charge of −2 it or the atoms near it can rearrange, but the best such structure that was found misses being stable by 0.73 eV where it comes nearest: it has 2 Ge at 1.81 to 1.85 Å and 3 O at 2.14 to 2.21 Å.", "From its element at 0 K, whatever else that would form, it costs 1.10 eV less.", "At a charge of +1 the defect can capture an electron from the conduction-band bottom, which frees 2.39 eV. The atoms then move, by 2.0 amu^½ Å in mass-weighted distance, and give 1.23 eV to phonons, so the emission peaks at 1.16 eV. Of that relaxation, 0.34 eV is the correction for the cell's size, mostly for the ions' polarisation beyond it. The motion and its forces are only those within the cell. By the forces that set off that motion, the phonons' mean energy is 75 meV, and so the Huang–Rhys factor is 16. That makes the band 0.71 eV wide at half its height in the cold, and 0.75 eV at 300 K. The two states' parabolas cross 0.27 eV up, which is the classical barrier to capture without light. Any error in HSE06's gap passes into these energies. Stiff modes rule the phonons' mean energy, so the Huang–Rhys factor is a lower bound. In our tests in GaN, this method's emission peaks were 0.15 to 0.9 eV too low.", "At a charge of +2, but for the move of the valence-band top to HSE06's, holes are bound hardly more deeply than in the perfect crystal, if at all, and may lie on the host. So that charge isn't counted. Whether a charge more positive than +1 is stable isn't known, since that turns on an energy that this method can't give.", "These numbers aren't settled, and are only for information. With the Fermi level at the valence-band top, the formation energy came out at 3.44 eV at a charge of +2. Counted from the valence-band top, the runs put the level (+2/+1) at 0.53 eV.", "The remaining notes are on the crystal's structure and ground state.", "The crystal lies 36 meV per atom above another structure of this formula, one from the Materials Project in space group P4_2/mnm."]}, "run_times": {"this_property": ["Our DFT code, r²SCAN single point (12 atoms, 96 k-points): 5 s on 4 vCPUs (AMD EPYC).", "Our DFT code, HSE06 single point (12 atoms, 108 k-points): 21 s on 16 vCPUs (AMD EPYC).", "Our DFT code, r²SCAN single point with band energies (12 atoms, 216 k-points, bands at 4 k-points): 8 s on 4 vCPUs (AMD EPYC).", "Our DFT code, r²SCAN DFPT Γ-point phonons, permittivity and Born charges with their ground state (12 atoms, 150 k-points, further k-points of its own for the field's response): 25 s on 16 vCPUs (AMD EPYC).", "pydefect, finite-size charge corrections, 18 runs: 2 to 4 s each on 4 vCPUs, summing to 45 s.", "Its runs, timed or not, include those on the perfect crystal, and any on an element, but not those behind its hull of competing phases."]}}